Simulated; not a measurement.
{"formula": "CuInAl4S8", "space_group": "R3m", "property": "lattice thermal conductivity", "of": {"temperature_K": 300}, "method": {"name": "the phonons' Boltzmann equation with three-phonon, four-phonon and isotope scattering, and wave-like tunnelling between branches, on forces from r²SCAN", "program": "The DFT code, phono3py 4.13 and FourPhonon 1.3, with our own scripts for the force constants", "known_error": "In our test of r²SCAN near 300 K on 44 crystals that are bonded in three dimensions, it lay typically 13% above single crystals' measured values and 50% above polycrystals', and one in ten was off by a factor of 2."}, "notes": ["In and Al are ordered here on sites with like surroundings, over which a real sample may mix them at random. The conductivity is the ordered model's. Scattering by disorder is left out, so the disordered alloy's may be several times lower, above all where it mixes unlike masses.", "The conductivity is a mean over directions, for the perfect lattice as it is at 0 K, whether or not that survives to this temperature.", "The force constants were fitted to the forces in 100 randomly displaced supercells, with Born charges found by perturbation theory with r²SCAN.", "The strongest bonds set the cubic forces' share, which says little of a loosely held atom.", "The carriers' medians are weighted by the heat that each mode carries, and that of the free path needn't be the product of the other two. These medians follow whichever modes still carry the heat, so more scattering can raise them.", "Branches are counted from the lowest at each wavevector.", "The phonons' mesh has 729 wavevectors, and a listed mode's share of the heat is that of all its equivalent wavevectors together. The modes nearest Γ also stand for the longer waves that the mesh misses, so their shares, and those of the lowest frequencies, depend on the mesh.", "Tunnelling between branches is in the conductivity, and is left out of the shares of the heat and of the medians.", "An element's sites are numbered in the order in which the structure lists them.", "Wavevectors q are in the reciprocal axes of the conventional cell.", "The remaining notes are on the crystal's structure and ground state.", "r²SCAN puts Cu's and Ag's filled d levels too high, so such a compound's gap is typically 0.6 to 1.1 eV too narrow, and can close."], "structure": {"cell": {"a": 7.128, "c": 17.661}, "sites": [["Cu", "3a", 0, 0, 0], ["In", "3a", 0, 0, 0.3699], ["Al", "3a", 0, 0, 0.7504], ["Al", "9b", 0.1571, 0.8429, 0.21], ["S", "3a", 0, 0, 0.1311], ["S", "3a", 0, 0, 0.6179], ["S", "9b", 0.1605, 0.8395, 0.4658], ["S", "9b", 0.1705, 0.8295, 0.9499]], "relaxed_in": "r²SCAN", "starting_structure": "a calculated one from the Materials Project"}, "values": {"conductivity_W_per_m_K": 4.8, "conductivity_by_axis_W_per_m_K": {"a": 4.5, "b": 4.5, "c": 5.4}, "isotopically_pure_conductivity_W_per_m_K": 4.8, "conductivity_in_100_nm_grains_W_per_m_K": 2.7, "conductivity_by_axis_within_one_100_nm_grain_W_per_m_K": {"a": 2.5, "b": 2.5, "c": 2.9}, "frequency_below_which_heat_is_carried_in_100_nm_grains_cm-1": {"50%": 63, "90%": 194}, "percent_of_heat_by_the_lowest_three_branches_in_100_nm_grains": 72, "lattice_thermal_diffusivity_mm2_per_s": 2.4, "isochoric_heat_capacity_MJ_per_m3_K": 1.96, "heat_carriers": {"median_free_path_nm": 92, "median_speed_km_per_s": 3.3, "median_lifetime_ps": 21, "percent_of_heat_capacity_that_carries_half_the_heat": 0.29}, "frequency_below_which_heat_is_carried_cm-1": {"50%": 45, "90%": 140}, "percent_of_heat_by_frequency_cm-1": {"0 to 20": 4, "20 to 40": 25, "40 to 60": 40, "60 to 80": 14, "80 to 100": 4, "100 to 120": 1, "120 to 140": 2, "140 to 160": 2, "160 to 180": 2, "180 to 200": 2, "over 200": 5}, "percent_of_heat_by_branch": {"1": 24, "2": 38, "3": 23, "4": 1, "5": 1, "6": 1, "7 to 42": 12}, "modes_that_carry_the_most_heat": [{"branch": 3, "at": "q = (1/9, 0, 0)", "equivalent_wavevectors": 6, "frequency_cm-1": 40, "speed_km_per_s": 6.4, "lifetime_ps": 38, "percent_of_heat": 8.0}, {"branch": 2, "at": "q = (1/9, 0, 0)", "equivalent_wavevectors": 6, "frequency_cm-1": 22, "speed_km_per_s": 3.8, "lifetime_ps": 79, "percent_of_heat": 5.8}, {"branch": 2, "at": "q = (0, 1/9, 1/3)", "equivalent_wavevectors": 6, "frequency_cm-1": 35, "speed_km_per_s": 3.8, "lifetime_ps": 76, "percent_of_heat": 5.1}, {"branch": 3, "at": "q = (0, 0, 1/3)", "equivalent_wavevectors": 2, "frequency_cm-1": 45, "speed_km_per_s": 7.0, "lifetime_ps": 49, "percent_of_heat": 4.8}, {"branch": 2, "at": "q = (1/9, 0, 1/3)", "equivalent_wavevectors": 6, "frequency_cm-1": 35, "speed_km_per_s": 4.0, "lifetime_ps": 54, "percent_of_heat": 4.0}, {"branch": 1, "at": "q = (1/9, 0, 0)", "equivalent_wavevectors": 6, "frequency_cm-1": 19, "speed_km_per_s": 3.4, "lifetime_ps": 62, "percent_of_heat": 3.7}, {"branch": 3, "at": "q = (1/9, 0, 1/3)", "equivalent_wavevectors": 6, "frequency_cm-1": 58, "speed_km_per_s": 6.1, "lifetime_ps": 21, "percent_of_heat": 3.6}, {"branch": 1, "at": "q = (0, 1/9, 1/3)", "equivalent_wavevectors": 6, "frequency_cm-1": 34, "speed_km_per_s": 3.9, "lifetime_ps": 44, "percent_of_heat": 3.2}], "heat_capacity_weighted_anharmonic_linewidth_percent_of_frequency": 2.1, "cubic_forces_at_classical_thermal_displacements_percent_of_harmonic": 17, "four_phonon_percent_of_heat_carrying_phonons_scattering": 6, "tunnelling_percent_of_conductivity": 7}, "ground_state": {"method": "r²SCAN", "program": "dft", "energy_above_hull_meV_per_atom": 29, "magnetic_order": "none"}, "notes_on_the_results": {"notes": ["The conductivity would be 6% higher without four-phonon scattering, and unchanged in the relaxation-time approximation.", "Our own correction for the longest sound waves, which phono3py's mesh samples poorly, gives 17% of the conductivity.", "The grains' walls are taken to scatter every phonon. The conductivity in grains includes 0.32 W/(m K) of tunnelling, which was calculated again with the walls' scattering added to the modes' widths. The values by axis within one grain include tunnelling.", "Tunnelling isn't calculated again for the mean values without four-phonon scattering and with one isotope of each element, but is held at 0.33 W/(m K).", "By the fitted force constants, the lowest optical mode at Γ is 84 cm⁻¹, moving the atoms mostly perpendicular to c, with 55% of its kinetic energy on In, 23% on S (11% on S4) and 18% on Al (18% on Al2); and the lowest mode of the waves that double the cell, at q = (1/2, 0, 1/2), is 60 cm⁻¹, moving the atoms mostly perpendicular to c, with 59% of its kinetic energy on In, 23% on S (14% on S4) and 12% on Cu. A mode can be low because its atoms are heavy, so these shares needn't show which atom is held most loosely.", "A separate calculation of its harmonic spectrum, by frozen waves, found no imaginary mode at its own wavevectors."]}, "run_times": {"this_property": ["Drawing of randomly displaced supercells: 2 s on 4 vCPUs (Intel Xeon).", "r²SCAN single point, 104 runs: from 6 s (70 atoms, 6 k-points) to 22 s (42 atoms, 32 k-points) on 16 vCPUs (AMD EPYC), summing to 20 min.", "r²SCAN DFPT permittivity and Born charges with their ground state (14 atoms, 108 k-points, further k-points of its own for the field's response): 26 s on 16 vCPUs (AMD EPYC).", "phono3py and FourPhonon, phonon Boltzmann transport with three-phonon scattering and randomly sampled four-phonon processes, after a fit of force constants to given forces (14 atoms, 729 three-phonon q-points): 6.7 min on 16 vCPUs (Intel Xeon).", "Together these used 7.4 vCPU-hours."]}}